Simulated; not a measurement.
{"material": "A free film of monoclinic (P2₁/c) Hf0.5Zr0.5O2 with (001) faces, 6 layers of cations thick, in a 2×1 cell, at its crystal's own lattice, bare, doped with 1 × (1 Ta for Hf and 1 N for O) in the cell", "series": ["A free film of Hf0.5Zr0.5O2, 6 layers of cations thick, with 4 in each, at its crystal's own lattice, doped with 1 × (1 Ta for Hf and 1 N for O) in the cell. What changes is the phase and its face.", "A free film of monoclinic (P2₁/c) Hf0.5Zr0.5O2 with (001) faces, 6 layers of cations thick, in a 2×1 cell, at its crystal's own lattice, bare, doped with 1 × (a dopant's neutral group) in the cell. What changes is the dopant.", "A free film of a compound in the phase monoclinic (P2₁/c) with (001) faces, 6 layers of cations thick, in a 2×1 cell, at its crystal's own lattice, bare, doped with 1 × (1 Ta for the host's cation and 1 N for O) in the cell. What changes is the compound."], "method": "Plane-wave PAW DFT in VASP 6.6.1, with static nuclei and a 600 eV cutoff, on a neutral periodic film of Zr12Hf11TaO47N with 14 Å of vacuum and a dipole correction. It was cut from the crystal's r²SCAN+rVV10 structure (indexed on a cell of 5.109, 5.208 and 5.269 Å at 90.0°, 99.2° and 90.0°), with a face of 10.217 × 5.208 Å at 90.0°. Hf and Zr fill alternate planes, which cross the film. Energies are on a 1×2 k-mesh that is shifted off Γ. Levels are on a 1×2 one with Γ, which can miss a band's edge, and so are HSE06's energies, as differences from r²SCAN+rVV10's. One-shot HSE06 is HSE06's energy and levels on r²SCAN+rVV10's orbitals, without self-consistency. There is no vibrational energy, substrate or electrode. The cell has 24 cation sites, 4 in each layer, so the dopants aren't dilute. At each depth the learned potential PET-MAD, with an electrostatic term of ours, searched their sites and surroundings, from the undoped film's r²SCAN+rVV10 structure. The dopants stay in the named layers of cations, or for an anion beside them, and anything that only balances their charge may lie about a layer further. The middle is only 2 layers under a face's, so it isn't the bulk. It is both central layers, which dopants may share, so the sign of the vacuum's step there can depend on which the search took. A dopant may also take a Zr's place, and that Zr then takes a nearby Hf's in its layer. r²SCAN+rVV10 relaxed the lowest few, with every atom free and steps from PET-MAD, and the other functionals' values are single points on the lowest that keeps the phase, or failing that the lowest. For the solution energy the undoped film takes up 1 cation of monoclinic TaON and gives off 1 cation of monoclinic HfO2. By our own mark, a doped film keeps its phase if the bonds of the half of its cations that lie furthest from the dopants are, as vectors, within 0.16 Å of the undoped film's on average.", "known_errors": ["r²SCAN+rVV10's segregation energies, against 4 estimated from annealed surfaces (Y in ZrO2 and Al2O3, Ca in MgO and Mg in Al2O3): 143% off on average (our mark is 50%), and 3 are too large in size; 4 of 4 have the right sign. This missed our marks. Their trends across dopants, and the solution energies, are unchecked.", "The crystals' ionisation energies in HSE06, one-shot or self-consistent, against 9 from photoemission on oxides and GaN: 7% off on average (our mark is 10%), and 3 are too large in size; the changes between them are 71% off (mark 50%), and 24 of 27 go the right way. This missed our marks.", "A search with twice the effort, from another seed, found a lower form, by over 0.05 eV a cell, in 3 of 35 of the dopants' depths that keep their phase. The largest gain was 1.05 eV a cell, or 70% of their mean solution energy.", "In PBEsol, Quantum ESPRESSO's energies for each area differ from VASP's by 1.1% on average, in 82 of our bare films.", "On average over the 306 of our bare Hf0.5Zr0.5O2 films that had both, one-shot HSE06 differs from self-consistent HSE06 by 0.2% in the energy for each area, +0.05 eV (+0.6%) in the ionisation energy and +0.13 eV (+2.4%) in the gap.", "A dopant's own empty level may be further off. One-shot gaps are wider than self-consistent ones by 10% in TiO2, 32% in CeO2, and within 5% of them in our other compounds that had both.", "A doped film often has several nearly tied forms, and which is lowest can change the vacuum's step by 1 eV, or as much as its whole size."], "thickness_at_the_crystal's_density_nm": 1.56, "segregation_energy_eV_per_Ta": {"about": "The film's energy with the dopants there, over that with them in its middle.", "in the top layer": {"r²SCAN+rVV10": -0.722, "r²SCAN": -0.718, "PBEsol": -0.795, "LDA": -0.838, "one-shot HSE06": -0.814, "methods_agree_on_the_sign": "yes"}, "in the second layer": {"r²SCAN+rVV10": -0.137, "r²SCAN": -0.174, "PBEsol": -0.178, "LDA": -0.143, "one-shot HSE06": -0.296, "methods_agree_on_the_sign": "yes"}}, "about_the_edges": "Against the vacuum beside each face. The film's own edges are its last filled and first empty levels, wherever in the film they lie.", "the_undoped_film's_own_edges_eV": {"r²SCAN+rVV10": {"top": {"ionisation_energy": 7.33, "electron_affinity": 3.25}, "bottom": {"ionisation_energy": 7.81, "electron_affinity": 3.73}, "gap": 4.08}, "one-shot HSE06": {"top": {"ionisation_energy": 8.1, "electron_affinity": 2.8}, "bottom": {"ionisation_energy": 8.58, "electron_affinity": 3.28}, "gap": 5.3}}, "about_the_sites": "Coordinations are Hoppe's effective ones, with their weighted bond lengths, and charges are Bader's.", "with_the_dopants": {"in the top layer": {"search": "PET-MAD relaxed 578 starts, of which 0 left the phase, and r²SCAN+rVV10 relaxed 4. Of PET-MAD's starts, 6 came from the forms that like dopants or hosts take. The others ended +0.08, +0.12 and +0.24 eV from this one.", "r²SCAN+rVV10_change_in_the_bonds_far_from_them_A": 0.03, "that_change_in_each_layer_from_the_top_A": [0.58, 0.25, 0.09, 0.04, 0.02, 0.02], "solution_energy_eV_per_Ta": {"r²SCAN+rVV10": -0.218, "r²SCAN": -0.23, "PBEsol": -0.29, "LDA": -0.295, "one-shot HSE06": -0.288, "methods_agree_on_the_sign": "yes"}, "change_from_the_undoped_film_in_the_top's_vacuum_over_the_bottom's_eV": {"PBEsol": 0.27, "LDA": 0.28}, "the_film's_own_edges_eV": {"r²SCAN+rVV10": {"top": {"ionisation_energy": 7.64, "electron_affinity": 3.6}, "bottom": {"ionisation_energy": 7.79, "electron_affinity": 3.75}, "gap": 4.04}, "one-shot HSE06": {"top": {"ionisation_energy": 8.23, "electron_affinity": 3.11}, "bottom": {"ionisation_energy": 8.38, "electron_affinity": 3.26}, "gap": 5.12}}, "r²SCAN+rVV10_sites": [{"what": "Ta", "depth_under_the_top_layer_A": 0.08, "coordination": 4.5, "bond_A": 1.946, "bader_charge_e": 2.8}, {"what": "N", "depth_under_the_top_layer_A": 1.0, "distances_to_those_before_A": [1.99], "as": "1 N on 4 cations at 2.17 Å, -1.68 e"}]}, "in the second layer": {"search": "PET-MAD relaxed 578 starts, of which 0 left the phase, and r²SCAN+rVV10 relaxed 4. Of PET-MAD's starts, 6 came from the forms that like dopants or hosts take. The others ended +0.06, +0.23 and +0.27 eV from this one.", "r²SCAN+rVV10_change_in_the_bonds_far_from_them_A": 0.03, "that_change_in_each_layer_from_the_top_A": [0.58, 0.33, 0.11, 0.04, 0.03, 0.02], "solution_energy_eV_per_Ta": {"r²SCAN+rVV10": 0.367, "r²SCAN": 0.314, "PBEsol": 0.327, "LDA": 0.401, "one-shot HSE06": 0.231, "methods_agree_on_the_sign": "yes"}, "change_from_the_undoped_film_in_the_top's_vacuum_over_the_bottom's_eV": {"r²SCAN+rVV10": 0.9, "r²SCAN": 0.91, "PBEsol": 0.81, "LDA": 0.82}, "the_film's_own_edges_eV": {"r²SCAN+rVV10": {"top": {"ionisation_energy": 8.12, "electron_affinity": 4.13}, "bottom": {"ionisation_energy": 7.69, "electron_affinity": 3.7}, "gap": 3.99}, "one-shot HSE06": {"top": {"ionisation_energy": 8.77, "electron_affinity": 3.64}, "bottom": {"ionisation_energy": 8.34, "electron_affinity": 3.21}, "gap": 5.14}}, "r²SCAN+rVV10_sites": [{"what": "Ta", "depth_under_the_top_layer_A": 2.91, "coordination": 5.0, "bond_A": 1.964, "bader_charge_e": 2.82}, {"what": "N", "depth_under_the_top_layer_A": 1.7, "distances_to_those_before_A": [1.91], "as": "1 N on 3 cations at 2.06 Å, -1.59 e"}]}, "in the middle": {"search": "PET-MAD relaxed 577 starts, of which 1 left the phase, and r²SCAN+rVV10 relaxed 3. Of PET-MAD's starts, 5 came from the forms that like dopants or hosts take. The others ended +0.02 and +0.02 eV from this one.", "r²SCAN+rVV10_change_in_the_bonds_far_from_them_A": 0.01, "that_change_in_each_layer_from_the_top_A": [0.01, 0.03, 0.06, 0.04, 0.02, 0.01], "solution_energy_eV_per_Ta": {"r²SCAN+rVV10": 0.504, "r²SCAN": 0.488, "PBEsol": 0.505, "LDA": 0.544, "one-shot HSE06": 0.526, "methods_agree_on_the_sign": "yes"}, "change_from_the_undoped_film_in_the_top's_vacuum_over_the_bottom's_eV": {"PBEsol": -0.2, "LDA": -0.2}, "the_film's_own_edges_eV": {"r²SCAN+rVV10": {"top": {"ionisation_energy": 7.33, "electron_affinity": 3.3}, "bottom": {"ionisation_energy": 8.02, "electron_affinity": 3.99}, "gap": 4.03}, "one-shot HSE06": {"top": {"ionisation_energy": 8.06, "electron_affinity": 2.82}, "bottom": {"ionisation_energy": 8.75, "electron_affinity": 3.51}, "gap": 5.24}}, "r²SCAN+rVV10_sites": [{"what": "Ta", "depth_under_the_top_layer_A": 5.5, "coordination": 6.2, "bond_A": 2.049, "bader_charge_e": 2.87}, {"what": "N", "depth_under_the_top_layer_A": 6.4, "distances_to_those_before_A": [1.97], "as": "1 N on 4 cations at 2.16 Å, -1.63 e"}]}}, "r²SCAN+rVV10_structure_with_the_dopants_in_the_top_layer": {"cell_A": [[10.217, 0.0, 0.0], [0.0, 5.208, 0.0], [0.0, 0.0, 29.3]], "fractional_positions": {"O": "0.9272 0.1577 0.7603; 0.2086 0.1761 0.7584; 0.6872 0.6897 0.7581; 0.4999 0.2356 0.7531; 0.9425 0.6592 0.7075; 0.4436 0.7132 0.7042; 0.2117 0.3122 0.6765; 0.2230 0.8248 0.6735; 0.7022 0.7449 0.6691; 0.9753 0.2034 0.6675; 0.4700 0.2661 0.6635; 0.9741 0.7786 0.6139; 0.4720 0.8035 0.6123; 0.7742 0.2481 0.5956; 0.2742 0.2611 0.5922; 0.2324 0.7542 0.5844; 0.7351 0.7450 0.5833; 0.0338 0.2161 0.5704; 0.5399 0.2162 0.5702; 0.0117 0.7001 0.5228; 0.5123 0.7029 0.5224; 0.8151 0.2434 0.5060; 0.3167 0.2472 0.5042; 0.2751 0.7543 0.4961; 0.7769 0.7527 0.4937; 0.0825 0.2932 0.4790; 0.5824 0.2939 0.4785; 0.0539 0.7950 0.4315; 0.5609 0.7893 0.4310; 0.8572 0.2530 0.4171; 0.3585 0.2487 0.4160; 0.3174 0.7413 0.4079; 0.8192 0.7508 0.4032; 0.1208 0.2075 0.3894; 0.6205 0.2267 0.3878; 0.1230 0.7365 0.3375; 0.6203 0.7872 0.3335; 0.8878 0.2597 0.3310; 0.3741 0.1801 0.3277; 0.3792 0.6888 0.3232; 0.8751 0.7649 0.3126; 0.1578 0.2818 0.2967; 0.6526 0.3370 0.2944; 0.1054 0.7811 0.2468; 0.3917 0.8468 0.2421; 0.6725 0.8328 0.2404; 0.9001 0.2806 0.2397", "Zr": "0.8080 0.9390 0.7256; 0.3452 0.0721 0.7163; 0.8493 0.5121 0.6429; 0.3396 0.5608 0.6407; 0.8857 0.9518 0.5523; 0.3884 0.9661 0.5518; 0.4287 0.5420 0.4623; 0.9288 0.5380 0.4614; 0.4697 0.9559 0.3730; 0.9737 0.9596 0.3710; 0.0087 0.5138 0.2780; 0.5353 0.6529 0.2727", "Hf": "0.0568 0.3494 0.7255; 0.6240 0.0469 0.6298; 0.1243 0.0429 0.6269; 0.6667 0.4598 0.5385; 0.1659 0.4584 0.5382; 0.2079 0.0378 0.4489; 0.7095 0.0465 0.4485; 0.2547 0.4417 0.3591; 0.7399 0.4817 0.3577; 0.2486 0.9308 0.2847; 0.7838 0.0677 0.2756", "Ta": "0.5891 0.4776 0.7186", "N": "0.7168 0.2473 0.6875"}}, "run_times": ["a crystal's r²SCAN+rVV10 relaxation in VASP, with steps from PET-MAD, 7 runs (12 to 24 atoms): 246 to 776 s each on 16 vCPUs (AMD EPYC, Intel Xeon).", "a search of the faces with the learned potential PET-MAD, 4 runs (36 to 72 atoms): 219 to 600 s each on 16 vCPUs (AMD EPYC, Intel Xeon).", "a film's r²SCAN+rVV10 relaxation in VASP, with steps from PET-MAD, 15 runs (36 to 72 atoms): 595 to 1,357 s each on 16 vCPUs (AMD EPYC, Intel Xeon).", "a search of the dopants' sites with the learned potential PET-MAD, 12 runs (72 atoms): 155 to 368 s each on 32 vCPUs (AMD EPYC, Intel Xeon).", "a search of the dopants' sites with the learned potential PET-MAD, 8 runs (72 atoms): 26 to 119 s each on 8 vCPUs (AMD EPYC, Intel Xeon).", "a film's single points in VASP, in r²SCAN+rVV10, r²SCAN, PBEsol and the LDA, with Bader's charges by critic2, 4 runs (72 atoms): 1,519 to 2,165 s each on 16 vCPUs (AMD EPYC, Intel Xeon).", "a film's one-shot HSE06 single point in VASP, after one in r²SCAN+rVV10, 4 runs (72 atoms): 710 to 1,445 s each on 16 vCPUs (AMD EPYC, Intel Xeon).", "a crystal's single points in VASP, in r²SCAN+rVV10, r²SCAN, PBEsol and the LDA, with Bader's charges by critic2, 2 runs (12 to 24 atoms): 302 to 379 s each on 8 vCPUs (AMD EPYC).", "a crystal's one-shot HSE06 single point in VASP, after one in r²SCAN+rVV10 (24 atoms): 148 s on 16 vCPUs (AMD EPYC).", "a crystal's r²SCAN+rVV10 relaxation in VASP, with steps from PET-MAD (12 atoms): 499 s on 8 vCPUs (AMD EPYC).", "a crystal's one-shot HSE06 single point in VASP, after one in r²SCAN+rVV10, 2 runs (12 atoms): 135 to 154 s each on 8 vCPUs (AMD EPYC).", "a crystal's single points in VASP, in r²SCAN+rVV10, r²SCAN, PBEsol and the LDA, with Bader's charges by critic2 (12 atoms): 176 s on 16 vCPUs (AMD EPYC)."]}